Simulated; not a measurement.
{"formula": "Ag2ZnSiTe4", "space_group": "I-4", "property": "band gap", "method": {"name": "HSE06, without phonons or spin–orbit coupling, but for the values that name the coupling", "program": "dft", "known_error": "In our tests on 80 compounds of Cu or Ag, HSE06 missed the measured gap by 0.35 eV on average, and was usually too narrow."}, "notes": ["The change that spin–orbit coupling makes to the gap is from HSE06 made self-consistent with it."], "structure": {"cell": {"a": 6.303, "c": 11.82}, "sites": [["Ag", "2a", 0, 0, 0], ["Ag", "2c", 0, 0.5, 0.25], ["Zn", "2b", 0, 0, 0.5], ["Si", "2d", 0, 0.5, 0.75], ["Te", "8g", 0.2242, 0.2593, 0.627]], "relaxed_in": "r²SCAN+rVV10", "starting_structure": "a calculated one, made by putting other elements into a structure from the Materials Project or the Crystallography Open Database and relaxing it with the learned potential PET-OMat"}, "values": {"band_gap_eV": 1.56, "gap_type": "direct", "valence_top_at": "Γ", "conduction_bottom_at": "Γ", "least_direct_gap_eV": 1.56, "band_gap_with_spin_orbit_eV": 1.35, "least_direct_gap_with_spin_orbit_eV": 1.35}, "ground_state": {"method": "r²SCAN+rVV10", "program": "dft", "energy_above_hull_meV_per_atom": 1, "band_gap_eV": 1.1, "band_gap_with_spin_orbit_eV": 0.92, "magnetic_order": "none"}, "run_times": {"this_property": ["HSE06 single point with band energies, 2 runs (8 atoms): 20 s (16 k-points, bands at 1 k-point) and 1.8 min (75 k-points, bands at 4 k-points) on 16 vCPUs.", "HSE06+SOC single point with band energies (8 atoms, 16 k-points, bands at 1 k-point): 89 s on 16 vCPUs (AMD EPYC).", "Together these used 58 vCPU-minutes."]}}